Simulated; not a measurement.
{"formula": "Ba2Si5N8", "space_group": "Pmn2_1", "property": "point defect", "of": {"defect": "Si on N's site", "site": ["N", "2a", 0, 0.5818, 0.0973]}, "method": {"name": "r²SCAN supercell at one k-point, searched from several starting structures in PBEsol, corrected for its size, and set against HSE06's band edges", "program": "VASP 6.6.1, with our DFT code for the band edges and the permittivity, and pydefect 0.10.1 for the correction"}, "notes": ["Only the nearest neighbours are listed, so longer bonds may be left out.", "The remaining notes are on the crystal's structure and ground state.", "The gap in r²SCAN is typically 20 to 30% too narrow, by our tests."], "caution": "Some of these results are doubtful; see the notes after them.", "values": {"stable_charges": null, "transition_levels": null, "formation_energy_with_fermi_level_at_valence_band_top_eV": null, "formation_energy_with_fermi_level_in_mid_gap_eV": null}, "structure": {"cell": {"a": 5.784, "b": 6.968, "c": 9.387}, "sites": [["Ba", "2a", 0, 0.1201, 0], ["Ba", "2a", 0, 0.1442, 0.3676], ["Si", "2a", 0, 0.5804, 0.9072], ["Si", "2a", 0, 0.6001, 0.4712], ["Si", "2a", 0, 0.9475, 0.6903], ["Si", "4b", 0.2493, 0.6639, 0.1887], ["N", "2a", 0, 0.4235, 0.6031], ["N", "2a", 0, 0.5818, 0.0973], ["N", "2a", 0, 0.8014, 0.8386], ["N", "2a", 0, 0.8242, 0.5327], ["N", "4b", 0.2383, 0.0947, 0.6982], ["N", "4b", 0.2469, 0.554, 0.3611]], "relaxed_in": "r²SCAN", "starting_structure": "a calculated one from the Materials Project"}, "ground_state": {"method": "r²SCAN", "program": "our DFT code", "energy_above_hull_meV_per_atom": 0, "magnetic_order": "none"}, "notes_on_the_results": {"notes": ["Charges from +3 to −1 were calculated, in a supercell of 120 atoms whose images lie 11.7 Å apart. There, at one mean-value k-point, away from Γ, VASP relaxed 17 defect structures with PBEsol, and then, with r²SCAN, the best at each charge that the defect held. A relaxation stops, often at its first step in the second functional, once it is predicted to gain under 4 meV more in the first or 8 meV in the second, and that gain is counted. One that runs out of steps may have up to 50 meV left. The size correction (after Kumagai and Oba) uses a static permittivity of 10.2 to 12.2 by axis. Of three sites it is on the one that is lowest at a charge of −1, by 1.42 and 2.13 eV in PBEsol. Its other charges were started only there, and on another site its levels may differ. Of the six sites that N has, only three were calculated.", "The band edges are HSE06's, by our DFT code, 4.1 eV apart. Aligned by the mean electrostatic potential, HSE06's valence-band top lies 0.63 eV below r²SCAN's, and its conduction-band bottom 0.23 eV above r²SCAN's, whose gap is 3.27 eV with the supercell's settings. Unless it is said below, a deep level stays put while those edges move, so its depth changes by that edge's shift.", "The defect's levels aren't settled, since at a charge of 0 a run didn't finish or didn't settle.", "The study goes on without counting those runs of the defect, so none of the numbers below is settled. As the Fermi level rises through the gap, the defect's charge goes from +3 to 0, then −1. (+3/0) lies 1.16 eV above the valence-band top and 2.97 eV below the conduction-band bottom. It takes more than one electron at once (negative U), and there the charge +2 lies 0.57 eV higher and +1 lies 0.51 eV higher. (0/−1) lies 1.51 eV above the valence-band top and 2.62 eV below the conduction-band bottom. A missing state could only deepen the acceptor level.", "At a charge of −1, it has 3 Si at 2.16 to 2.20 Å and 1 Ba at 2.95 Å, where N had 3 Si at 1.78 Å, and lies 0.7 Å off the site. At a charge of 0, with one unpaired electron and 46% of the atoms' spin on one Si, it has 3 Si at 2.15 to 2.18 Å and 1 Ba at 3.10 Å, where N had 3 Si at 1.78 Å, and lies 0.4 Å off the site. At a charge of +3, it has 2 N at 1.83 Å and 1 Si at 2.15 Å, where N had 3 Si at 1.78 Å (of which 2 Si are now 2.25 to 2.59 Å away), and lies 1.2 Å off the site, and one Si atom has moved 0.9 Å away from the defect's site.", "Formation energy, not settled: 4.59 eV with the Fermi level in mid-gap (1.68 eV at the valence-band top and 2.52 eV at the conduction-band bottom), under the conditions of growth that favour the defect most, with chemical potentials, counted from the elements at 0 K, of −0.19 eV for Si and −2.21 eV for N, in equilibrium with solid BaSi₂ from the Materials Project and solid BaSi₆N₈ from the Materials Project. Under the conditions that favour it least, it costs 2.83 eV more.", "At a charge of 0 the defect can capture an electron from the conduction-band bottom, which frees 2.62 eV. Its luminescence isn't settled, since its levels aren't, so these numbers are only for information. The atoms then move, by 2.2 amu^½ Å in mass-weighted distance, and give 0.77 eV to phonons, so the emission peaks at 1.85 eV. Of that relaxation, 0.21 eV is the correction for the cell's size, mostly for the ions' polarisation beyond it. The motion and its forces are only those within the cell. By the forces that set off that motion, the phonons' mean energy is 63 meV, and so the Huang–Rhys factor is 12. That makes the band 0.52 eV wide at half its height in the cold, and 0.57 eV at 300 K. The two states' parabolas cross 1.1 eV up, which is the classical barrier to capture without light. Any error in HSE06's gap passes into these energies.", "At a charge of 0 at least one starting structure didn't settle, or rearranged the whole cell, and is left out."], "on_the_method": {"known_error": "This sort of defect wasn't checked systematically, but donors' levels deeper than 0.1 eV were 0.4 eV from measured ones on average, and anion vacancies' 0.6 eV; formation energies were 0.5 eV off for Schottky and Frenkel pairs, nearly all in halides, and a like calculation of neutral oxygen vacancies was 0.8 eV off."}}, "run_times": {"this_property": ["Our DFT code, r²SCAN single point (30 atoms, 24 k-points): 14 s on 4 vCPUs (AMD EPYC).", "Our DFT code, HSE06 single point with band energies (30 atoms, 18 k-points, bands at 2 k-points): 1.9 min on 16 vCPUs (AMD EPYC).", "Our DFT code, r²SCAN single point with band energies (30 atoms, 75 k-points, bands at 4 k-points): 9 s on 16 vCPUs (AMD EPYC).", "Our DFT code, r²SCAN DFPT Γ-point phonons, permittivity and Born charges with their ground state (30 atoms, 24 k-points, further k-points of its own for the field's response): 82 s on 16 vCPUs (AMD EPYC).", "pydefect, finite-size charge corrections, 20 runs: 2 to 4 s each on 4 vCPUs, summing to 57 s.", "Its runs, timed or not, include those on the perfect crystal, and any on an element, but not those behind its hull of competing phases."]}}